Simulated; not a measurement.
{"formula": "AuCrI4", "space_group": "C2/c", "property": "orbital make-up of the electronic states", "method": {"name": "r²SCAN+U+rVV10 (U = 1 eV on Cr), with Löwdin's projections of the states", "program": "our DFT code", "known_error": "In our tests on eleven compounds of Cr to Ni, VASP's U, which acts on other orbitals than our DFT code's, gave the d states 1 to 9 points more of the valence edge, in one made the lowest empty state another band's, and moved the d states' centre up by up to 0.4 eV and the anion's p down by up to 0.6 in the five where those were compared, while another choice of orbitals often changes a share by 10 to 60% of itself."}, "notes": ["Our DFT code projects the states on free atoms' orbitals, made orthogonal by Löwdin's method, and our own script averages over energy, so counts and shares are approximate.", "A shell's centre is the mean energy of the middle 80% of its filled states, over all its element's atoms, and its marks are the means around their 10% and 90% points. Its count includes its share of the bonds, so a formally empty shell has one too.", "Energies are from the valence-band top, and states are counted down to −12 eV, or −17 for Cr 3d and I 5p. A shell may have gaps between its marks, so its centre is a mean and needn't be a level. Weight in a distant band can pull a mark far out, and the centre too.", "The U lowers the filled states of the shell that it acts on and raises the empty ones, so these figures depend on its size.", "The shares of the highest filled and the lowest empty state are means over any states that are degenerate with them. Those within 0.3 eV can differ, since a flatter band nearby can outweigh that state.", "The rest of the states lies in shells that aren't named, such as most elements' outer s, or in no orbital, as between the atoms. Most metals' empty p shells aren't projected on, so their neighbours' counts and shares take in part of that weight.", "These states are calculated without spin–orbit coupling, which would split Au 5d and I 5p.", "The remaining notes are on the crystal's structure and ground state.", "In our tests on five chlorides and bromides, the gap in r²SCAN with a U was up to 1.5 eV too narrow.", "With spin–orbit coupling a gap in r²SCAN+U+rVV10 is usually too narrow, so it needn't be nearer the real one than the gap without.", "r²SCAN+U+rVV10 can choose the wrong magnetic order, or give one to a crystal that really has none."], "caution": "The crystal's structure or ground state is in some doubt; see the notes after the results.", "values": {"filled_shells": {"Au 5d": {"electrons_per_atom": 9.7, "centre_eV": -2.41, "lower_mark_eV": -4.0, "upper_mark_eV": -1.1}, "Cr 3d": {"electrons_per_atom": 4.7, "centre_eV": -2.41, "lower_mark_eV": -3.8, "upper_mark_eV": -1.1}, "I 5p": {"electrons_per_atom": 5.2, "centre_eV": -2.12, "lower_mark_eV": -4.1, "upper_mark_eV": -0.4}}, "shares_within_0.3_eV_of_the_valence_band_top_percent": {"I 5p": 85, "Au 5d": 10, "Cr 3d": 2, "the rest": 2}, "shares_within_0.3_eV_of_the_conduction_band_bottom_percent": {"I 5p": 47, "Cr 3d": 46, "Au 5d": 2, "the rest": 5}, "shares_of_the_highest_filled_state_percent": {"I 5p": 86, "Au 5d": 10, "Cr 3d": 1, "the rest": 3}, "shares_of_the_lowest_empty_state_percent": {"Cr 3d": 48, "I 5p": 44, "Au 5d": 2, "the rest": 6}, "other_spins_edge_below_the_valence_band_top_eV": 0.09, "other_spins_edge_above_the_conduction_band_bottom_eV": 1.71, "top_and_bottom_have_opposite_spins": false}, "structure": {"cell": {"a": 7.037, "b": 19.799, "c": 6.894, "beta": 97.81}, "sites": [["Au", "4e", 0, 0.1556, 0.25], ["Cr", "4e", 0, 0.5514, 0.25], ["I", "8f", 0.2232, 0.4537, 0.4565], ["I", "8f", 0.2193, 0.3472, 0.9517]], "relaxed_in": "r²SCAN+U+rVV10 (U = 1 eV on Cr)", "starting_structure": "a calculated one from the Alexandria database"}, "ground_state": {"method": "r²SCAN+U+rVV10", "program": "our DFT code", "energy_above_hull_meV_per_atom": 92, "magnetic_order": "ferromagnetic", "kind_of_order_is_decided_in_this_method": false}, "notes_on_the_results": {"notes": ["The remaining notes are on the crystal's structure and ground state.", "The magnetic order is undecided, since the lowest states are too close to rank with confidence.", "The gap depends on the order: in r²SCAN+U+rVV10 and on the same k-points, another state, with opposed spins and no net moment, has a gap that is 0.10 eV wider."]}, "run_times": {"this_property": ["Our DFT code, r²SCAN+U+rVV10 single point with density of states (12 atoms, 4×4×4 k-mesh, 648-point k-mesh for the density of states, spin-polarised): 69 s on 16 vCPUs (AMD EPYC)."]}}